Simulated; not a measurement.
{"formula": "La2Rh2Ga", "space_group": "C2/c", "property": "optical response and colour of a metal", "method": {"name": "r²SCAN", "program": "dft", "known_error": "In our tests on 21 metals, its reflectance near 633 nm missed the measured one by 4 percentage points in the median, but by 19 to 28 in copper, TiN and AuAl₂, and in an earlier test by 38 in VN."}, "notes": ["The spectrum is that of independent particles, without local fields or spin–orbit coupling. The free electrons' damping isn't calculated, but taken as 0.1 eV. The transitions between bands are smeared by 0.1 eV, and their lifetimes, which would smooth peaks and dips, are left out.", "A reflectance is a flat surface's at normal incidence, and the colour is that of its mirror reflection in daylight. They and ε are means over polarisations. The film is free-standing and has that mean ε, and the sunlight is AM1.5G. The sphere is far smaller than the wavelength, and a value for a range is a mean over photon energy.", "r²SCAN misplaces the f levels of La, so the transitions from or to them are unreliable.", "The lowest plasmon is taken as the first energy at which ε₁ rises through zero with an ε₂ under 2, or under 5 if that zero is sharp. The strongest peak of energy loss can lie far higher. Over 8 eV ε₁ often grazes zero, so the plasmon can be many eV wide, and another zero could have counted. Its energy hasn't been tested against measurement."], "values": {"unscreened_plasma_energy_of_free_electrons_eV": 2.4, "least_unscreened_plasma_energy_over_polarisations_eV": 2.25, "polarisation_of_plasmon_and_onset": "in the direction in which the crystal conducts best", "lowest_plasmon_eV": 11.48, "interband_onset_eV": null, "reflectance_percent": {"450 nm": 51, "550 nm": 50, "633 nm": 53, "650 nm": 54}, "permittivity_at_633_nm": {"ε1": 1.2, "ε2": 20}, "interband_ε2": {"0.5 eV": 78, "0.75 eV": 48, "1 eV": 33, "1.25 eV": 28, "1.5 eV": 25, "2 eV": 19, "3 eV": 17, "5 eV": 7.4}, "colour_CIELAB": {"L*": 76, "a*": 2, "b*": -1, "C*": 2}, "sunlight_absorbed_by_an_opaque_piece_percent": 44, "daylight_through_a_10_nm_film_percent": 24, "width_of_hyperbolic_range_eV": 0.0, "absorption_of_a_small_sphere_in_water_um2_per_um3": {"400 to 700 nm": 14, "700 to 1350 nm": 4.8}, "mean_interband_ε2_from_800_to_2500_nm": 39}, "structure": {"cell": {"a": 10.199, "b": 5.664, "c": 7.926, "beta": 105.82}, "sites": [["La", "8f", 0.1465, 0.1545, 0.1488], ["Rh", "8f", 0.13, 0.3646, 0.5106], ["Ga", "4e", 0, 0.6348, 0.25]], "relaxed_in": "r²SCAN", "starting_structure": "a calculated one from the Alexandria database"}, "ground_state": {"method": "r²SCAN", "program": "dft", "energy_above_hull_meV_per_atom": 2, "magnetic_order": "none"}, "notes_on_the_results": {"notes": ["The free electrons' plasma energy is 2.40 eV (2.5 at 7° from c, 2.4 nearly perpendicular to the bc plane and 2.2 along b). The plasmon is given for light polarised in the direction in which the crystal conducts best. That polarisation's ε₁ first rises through zero at 0.24 eV, but with an ε₂ of 173 that is too damped to count as a plasmon. The lowest zero that is sharp, or has little loss, is the plasmon at 11.48 eV.", "For light polarised in the direction in which the crystal conducts best, the ε₂ of the transitions between bands is already over 1 at 0.3 eV, the lowest energy that is looked at, so no onset is given. A clear window, in which it stays under 1 just above the plasmon, is looked for only where the plasmon lies under 5 eV.", "At 633 nm, by axis, ε is −2.7 + 17i at 18° from c, 2.5 + 22i at 34° from a and 3.8 + 21i along b. Depending on the polarisation, the reflectance runs from 52 to 54%, a contrast of 2 points.", "The absorption of a small sphere of it in water has no strong, clear peak between 0.5 and 5 eV, but rises to 74 μm² per μm³ by 5 eV. The sphere's plasmon needs ε₁ near −3.5 and a small ε₂.", "From 0.66 eV to 2.27 eV, ε₁ is negative for one polarisation and positive for another, and that is the widest of several such stretches. But to count as hyperbolic it has to be larger in size than ε₂ in both, and no such range is 0.05 eV wide. Within that stretch it comes nearest at 1.48 eV, where ε is −9.7 + 27i at 19° from c and 12 + 29i at 35° from a."]}, "run_times": {"this_property": ["r²SCAN single point with independent-particle optics (10 atoms, 300 k-points, 150-point k-mesh for the optics, 201 bands, k·p interpolation between the k-points): 77 s on 16 vCPUs (AMD EPYC)."]}}